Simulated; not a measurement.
{"formula": "Sr2Ir2Ge2B", "space_group": "C2/m", "property": "Mössbauer parameters", "of": {"nucleus": "193Ir"}, "method": {"name": "r²SCAN", "program": "dft", "known_error": "These runs use's own PAW data, which differ from the ground state's."}, "notes": ["Spin–orbit coupling is left out, which can move the gradients at and beside Ir. In our tests it moved some heavy elements' by next to nothing, and Bi's in Bi₂Se₃ by over half."], "values": {"sites": {"Ir": {"isomer_shift_mm_per_s": 0.83, "quadrupole_splitting_mm_per_s": 0.78, "Vzz_1e21_V_per_m2": 4.97, "asymmetry": 0.26, "Vzz_axis": "at 75° to its shortest bond (to B)"}}}, "structure": {"cell": {"a": 11.587, "b": 4.296, "c": 7.464, "beta": 127.78}, "sites": [["Sr", "4i", 0.4384, 0, 0.6908], ["Ir", "4i", 0.1933, 0, 0.0799], ["Ge", "4i", 0.1831, 0, 0.7402], ["B", "2a", 0, 0, 0]], "relaxed_in": "r²SCAN", "starting_structure": "a calculated one from the Alexandria database"}, "ground_state": {"method": "r²SCAN", "program": "dft", "energy_above_hull_meV_per_atom": 0, "magnetic_order": "none"}, "notes_on_the_results": {"notes": ["The parameters are for atoms at rest. Velocities are for the γ ray of 73 keV. The splitting has the sign of eQVzz, for the ground level's tabulated quadrupole moment Q of +751 mb (Stone, IAEA, INDC(NDS)-0833, 2021).", "By Löwdin's projections in the DFT code, Ir's d orbitals hold 7.96 electrons, and dxy + dx²−y² − (dxz + dyz)/2 − dz² is −0.09, with z along the axis of Vzz. These counts move charge from anions to cations, so they compare only between sites with like neighbours, and to about 0.03 electron. A positive imbalance makes Vzz more positive, but uneven p orbitals, which aren't counted, often outweigh it.", "The isomer shift is against Ir metal, from the density at the nucleus by a straight line that is fitted to the measured shifts of 7 sites. So few sites make the known error itself unsure, and five of them are complex ions, which we calculated in salts of our own choice."]}, "run_times": {"this_property": ["r²SCAN single point with electric field gradients (7 atoms, 2,880 k-points): 26 s on 16 vCPUs (Intel Xeon).", "r²SCAN single point with electric field gradients on a coarser k-mesh as a check (7 atoms, 1,200 k-points): 29 s on 4 vCPUs (Intel Xeon).", "r²SCAN single point (7 atoms, 672 k-points): 10 s on 16 vCPUs (AMD EPYC).", "Together these used 12 vCPU-minutes."]}}